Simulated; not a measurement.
{"formula": "TlAg2RuBr8", "space_group": "P2/m", "property": "orbital make-up of the electronic states", "method": {"name": "r²SCAN+rVV10, with Löwdin's projections of the states", "program": "our DFT code", "known_error": "In our tests on 61 crystals, our DFT code and VASP agreed within 0.05 eV on a centre and 1 point on a share nine times in ten, but another choice of orbitals often changes a share by 10 to 60% of itself, and typically moves a centre by 0.1 eV, or by 0.3 for an early metal's d and 0.7 for a metal's p."}, "notes": ["Our DFT code projects the states on free atoms' orbitals, made orthogonal by Löwdin's method, and our own script averages over energy, so counts and shares are approximate.", "A shell's centre is the mean energy of the middle 80% of its filled states, over all its element's atoms, and its marks are the means around their 10% and 90% points. Its count includes its share of the bonds, so a formally empty shell has one too.", "Energies are from the Fermi level, and states are counted down to −12 eV, or −17 for Tl 6s, Tl 6p and Br 4p. A shell may have gaps between its marks, so its centre is a mean and needn't be a level. Weight in a distant band can pull a mark far out, and the centre too.", "Densities of states are of both spins, and are converged to about 5%, except beside narrow peaks and in dips. Those at the Fermi level are averaged over about 0.1 eV, so beside a steep edge they take in its tail.", "The rest of the states lies in shells that aren't named, such as most elements' outer s, or in no orbital, as between the atoms. Most metals' empty p shells aren't projected on, so their neighbours' counts and shares take in part of that weight.", "These states are calculated without spin–orbit coupling, which would split Br 4p and Tl 6p.", "The remaining notes are on the crystal's structure and ground state.", "Without a U, r²SCAN+rVV10 can turn an insulating oxide or halide with moments into a metal.", "The magnetic orders were compared without spin–orbit coupling, which is strong on Ru, and can change which is lowest.", "r²SCAN+rVV10 can give a metal moments that are too large, or that the real one lacks, and can choose the wrong order."], "structure": {"cell": {"a": 6.414, "b": 7.93, "c": 6.994, "beta": 111.63}, "sites": [["Tl", "1a", 0, 0, 0], ["Ag", "2k", 0, 0.2492, 0.5], ["Ru", "1b", 0, 0.5, 0], ["Br", "2m", 0.2577, 0, 0.7482], ["Br", "2n", 0.2221, 0.5, 0.7757], ["Br", "4o", 0.2533, 0.2774, 0.2202]], "relaxed_in": "r²SCAN+rVV10", "starting_structure": "a calculated one from the Alexandria database"}, "values": {"filled_shells": {"Tl 6s": {"electrons_per_atom": 1.3, "centre_eV": -6.37, "lower_mark_eV": -9.7, "upper_mark_eV": -2.2}, "Tl 6p": {"electrons_per_atom": 1.3, "centre_eV": null, "lower_mark_eV": null, "upper_mark_eV": -2.4}, "Ag 4d": {"electrons_per_atom": 9.9, "centre_eV": -2.82, "lower_mark_eV": -4.2, "upper_mark_eV": -1.2}, "Ru 4d": {"electrons_per_atom": 6.9, "centre_eV": -2.31, "lower_mark_eV": -4.8, "upper_mark_eV": -0.4}, "Br 4p": {"electrons_per_atom": 5.3, "centre_eV": -3.14, "lower_mark_eV": -4.9, "upper_mark_eV": -1.1}}, "states_at_the_fermi_level_per_eV_per_atom": 0.27, "mean_states_per_eV_per_atom_in_ranges_from_the_fermi_level": {"−1.5 to 0 eV": 0.72, "−0.3 to 0 eV": 0.38, "0 to 0.3 eV": 0.28, "0 to 1.5 eV": 0.17}, "shares_at_the_fermi_level_percent": {"Ru 4d": 44, "Br 4p": 41, "Ag 4d": 13, "the rest": 2}, "states_at_the_fermi_level_per_eV_per_atom_of_its_element": {"Tl 6s": 0.007, "Tl 6p": 0.003, "Ag 4d": 0.2, "Ru 4d": 1.41, "Br 4p": 0.17}}, "ground_state": {"method": "r²SCAN+rVV10", "program": "our DFT code", "energy_above_hull_meV_per_atom": 1, "magnetic_order": "antiferromagnetic"}, "notes_on_the_results": {"notes": ["Part of Tl 6p lies far down, among the s bands, which pull its lower mark down to −15.6 eV, and can pull its centre too, which comes out at −7.33 eV, so neither is given as a value.", "Within 1.5 eV of the Fermi level the density of states, per eV and atom and averaged over about 0.1 eV, is highest (1.17) at −1.10 eV. It stays above half of that from −1.38 to −0.28 eV. Unaveraged, it is under 0.002, as in a gap or a very light band, from about +0.82 to +1.48 eV."]}, "run_times": {"this_property": ["Our DFT code, r²SCAN+rVV10 single point with density of states (24 atoms, 96 k-points, 490-point k-mesh for the density of states, spin-polarised): 7.2 min on 16 vCPUs (Intel Xeon)."]}}